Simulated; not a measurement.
{"formula": "Y4Sc3", "space_group": "I4/mmm", "property": "magnetic moments under pressure", "method": {"name": "r²SCAN, from cells of slightly less and more volume with the shape and atoms relaxed, at 0 K", "program": "dft", "known_error": "In our tests of r²SCAN on three strongly magnetic metals, the net moment's fall with pressure was within 12% of the measured one in two of them, but three times too small in YFe₂, and in 29 crystals whose d ln m/d ln V was 1 or more, another meta-GGA found no magnetic order in half, and typically differed by a factor of two in the rest."}, "notes": ["The remaining notes are on the crystal's structure and ground state.", "r²SCAN can give a metal moments that are too large, or that the real one lacks, and can choose the wrong order."], "caution": "The crystal's structure or ground state is in some doubt; see the notes after the results.", "structure": {"cell": {"a": 3.623, "c": 31.838}, "sites": [["Y", "4e", 0, 0, 0.1486], ["Y", "4e", 0, 0, 0.4279], ["Sc", "2a", 0, 0, 0], ["Sc", "4e", 0, 0, 0.2808]], "relaxed_in": "r²SCAN", "starting_structure": "a calculated one from the Alexandria database"}, "values": {"log_moment_slope_with_log_volume": 0.22, "hydrostatic_bulk_modulus_GPa": 43.8}, "ground_state": {"method": "r²SCAN", "program": "dft", "energy_above_hull_meV_per_atom": 79, "magnetic_order": "ferrimagnetic"}, "notes_on_the_results": {"notes": ["With 2% less and more volume (steps of 0.02 in ln V), and the shape and atoms relaxed, in the same magnetic order, the pressure changes by +0.90 and −0.85 GPa, which is a bulk modulus of 43.8 GPa. Each 1% of volume changes a by 0.38% and c by 0.24%.", "The integral of the spin density's size, which is 0.79 μB per atom, changes by −0.54% when squeezed and by +0.35% when stretched, so d ln m/d ln V is 0.22. The net moment changes by +0.010 and −0.010 μB per formula unit.", "The remaining notes are on the crystal's structure and ground state.", "In its magnetic order, a distortion shifts atoms by up to 0.06 Å, which is averaged out in the structure that is given."]}, "run_times": {"this_property": ["r²SCAN relaxation in a fixed cell, 5 runs (14 atoms, 200 k-points, spin-polarised): from 33 s (3 steps) to 1.7 min (4 steps) on 16 vCPUs, summing to 5.0 min."]}}